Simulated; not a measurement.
{"formula": "C11H16N4O", "space_group": "P-1", "property": "refractive index and optical absorption", "method": {"name": "r²SCAN+rVV10 by independent particles, moved to HSE06's gap, without excitons, local fields, phonons or spin–orbit coupling", "program": "dft", "known_error": "In our tests on three crystals of molecules or rare-gas atoms the refractive index was 6 to 9% too high, partly because their relaxed cells are denser than the measured ones."}, "notes": ["Local fields, which are strong in a molecule or a molecular ion, would lower the index most along its bonds, and can halve the birefringence, though they hardly changed a carbonate's.", "The onsets rest on HSE06's gap, which is too narrow in such crystals, and leave out excitons, which lower a real edge and so take back much of that error, or reverse it. In our two tests, that gap lay 0.3 and 0.4 eV above the measured edge of absorption.", "Coordinates of k are in the reciprocal axes of the conventional cell.", "The remaining notes are on the crystal's structure and ground state.", "In a crystal of molecules, the gap in r²SCAN+rVV10 was typically 35 to 45% narrower than by G₀W₀ in our tests."], "structure": {"cell": {"a": 6.759, "b": 7.21, "c": 11.884, "alpha": 86.56, "beta": 81.85, "gamma": 64.06}, "sites": [["C", "2i", 0.0078, 0.3662, 0.1964], ["C", "2i", 0.127, 0.1384, 0.9158], ["C", "2i", 0.1575, 0.7154, 0.4869], ["C", "2i", 0.1601, 0.1857, 0.2514], ["C", "2i", 0.1984, 0.5974, 0.8367], ["C", "2i", 0.2754, 0.404, 0.8858], ["C", "2i", 0.2798, 0.6928, 0.3677], ["C", "2i", 0.3458, 0.1799, 0.6229], ["C", "2i", 0.3685, 0.1437, 0.2826], ["C", "2i", 0.4441, 0.9481, 0.33], ["C", "2i", 0.4796, 0.2816, 0.939], ["H", "2i", -0.011, 0.8398, 0.4896], ["H", "2i", 0.009, 0.1126, 0.8731], ["H", "2i", 0.0864, 0.1349, 1.0078], ["H", "2i", 0.1436, 0.5709, 0.5088], ["H", "2i", 0.1674, 0.8352, 0.6262], ["H", "2i", 0.2004, 0.645, 0.3088], ["H", "2i", 0.2932, 0.0182, 0.8901], ["H", "2i", 0.2256, 0.1187, 0.6509], ["H", "2i", 0.2793, 0.6981, 0.8272], ["H", "2i", 0.2758, 0.3396, 0.6518], ["H", "2i", 0.3725, 0.1803, 0.53], ["H", "2i", 0.4506, 0.5758, 0.3676], ["H", "2i", 0.4392, 0.2773, 0.0314], ["H", "2i", 0.4512, 0.2431, 0.2749], ["H", "2i", 0.4045, 0.6493, 0.0797], ["H", "2i", 0.4372, 0.8772, 0.0924], ["O", "2i", 0.2768, 0.7574, 0.5631], ["N", "2i", 0.0556, 0.5264, 0.1695], ["N", "2i", 0.1086, 0.0271, 0.2784], ["N", "2i", 0.1187, 0.3363, 0.8797], ["N", "2i", 0.2841, 0.8845, 0.3257]], "relaxed_in": "r²SCAN+rVV10", "starting_structure": "a measured one from the Crystallography Open Database"}, "values": {"refractive_index_at_long_wavelengths": 1.74, "electronic_permittivity": 3.02, "refractive_index_at_589_nm": 1.78, "refractive_index_at_589_nm_by_polarisation": {"at 31° from c": 1.56, "at 13° from a": 1.81, "at 43° from b": 1.94}, "birefringence_at_long_wavelengths": 0.327, "birefringence_at_589_nm": 0.373, "abbe_number": 28, "onset_of_direct_absorption_at_1_per_μm_eV": 4.8, "onset_above_band_gap_eV": 0.09, "onset_of_direct_absorption_at_10_per_μm_eV": 4.83, "direct_absorption_at_589_nm_per_μm": 0, "efficiency_of_an_ideal_solar_cell_0.5_μm_thick_by_direct_absorption_percent": 0.0}, "ground_state": {"method": "r²SCAN+rVV10", "program": "dft", "energy_above_hull_meV_per_atom": 183, "magnetic_order": "none"}, "notes_on_the_results": {"notes": ["Every transition is moved up by 0.86 eV, which makes the least direct gap 4.80 eV, as in HSE06. The band gap in HSE06 is 4.71 eV, and without phonons nothing is absorbed between the two.", "The transition across r²SCAN+rVV10's least direct gap, at the zone-boundary point k = (0, 0.5, 0), is allowed: its Kane energy 2|p|²/m is 1.80 eV, as a mean over polarisations. Another strong transition lies only 0.11 eV higher, and isn't counted.", "Some polarisation reaches 1 per μm at 4.80 eV, and at 5.54 eV all of them do, a spread of 0.74 eV. The first polarisation lies at 28° from b and the last at 33° from c, 90° apart. In between, the strongest absorption falls back to 0.28 per μm, at 5.35 eV.", "Up to 12 eV, the mean ε₂, smoothed by 0.1 eV, has peaks of 4.6 at 5.1 eV, 2.7 at 6.5 eV and 1.6 at 7.3 eV.", "The remaining notes are on the crystal's structure and ground state.", "Its volume ends 6% smaller than in the measured structure from which it began. The calculation leaves out thermal and zero-point expansion."]}, "run_times": {"this_property": ["HSE06 single point with band energies (64 atoms, 12 k-points, bands at 6 k-points): 18 s on 16 vCPUs (AMD EPYC).", "r²SCAN+rVV10 single point with independent-particle optics (64 atoms, 32 k-points, 223 bands, k·p interpolation between the k-points): 47 s on 16 vCPUs (Intel Xeon).", "r²SCAN+rVV10 single point with independent-particle optics (64 atoms, 32 k-points, 1 k-point for the optics, 91 empty bands): 30 s on 16 vCPUs (Intel Xeon).", "Together these used 25 vCPU-minutes."]}}